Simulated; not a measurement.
{"formula": "BaRh2Si9", "space_group": "C2/c", "property": "point defect", "of": {"defect": "As on Si's site", "site": ["Si", "4e", 0, 0.7504, 0.25]}, "method": {"name": "r²SCAN supercell at one k-point, searched from several starting structures in PBEsol, corrected for its size, and set against HSE06's band edges", "program": "VASP 6.6.1, with our DFT code for the band edges and the permittivity, and pydefect 0.10.1 for the correction"}, "notes": ["Only the nearest neighbours are listed, so longer bonds may be left out.", "The remaining notes are on the crystal's structure and ground state.", "In an intermetallic compound, boride, carbide or silicide of a transition metal, the gap in r²SCAN can be too wide as well as too narrow."], "values": {"host_band_gap_eV": 0.34, "stable_charges": [1, 0], "further_charges_may_be_stable": true, "transition_levels": [{"charges": "+1/0", "above_valence_band_eV": 0.33, "below_conduction_band_eV": 0.01, "kind": "shallow donor"}], "formation_energy_with_fermi_level_at_valence_band_top_eV": {"+1": 0.77, "0": 1.1}, "formation_energy_with_fermi_level_in_mid_gap_eV": 0.94, "growth_for_these_energies": {"favours_the_defect": "most", "chemical_potentials_from_elements_at_0_K_eV": {"As": -1.43, "Si": 0.0}, "in_equilibrium_with": ["the phases into which the crystal would decompose, in its place", "elemental Si", "solid BaSi₂ from the Materials Project", "solid Ba₂SiAs₂ (structure by analogy)"]}}, "structure": {"cell": {"a": 6.235, "b": 21.366, "c": 6.249, "beta": 90.36}, "sites": [["Ba", "4e", 0, 0.1869, 0.25], ["Rh", "4e", 0, 0.569, 0.25], ["Rh", "4e", 0, 0.9318, 0.25], ["Si", "4e", 0, 0.7504, 0.25], ["Si", "8f", 0.0006, 0.3402, 0.5248], ["Si", "8f", 0.1264, 0.0435, 0.1113], ["Si", "8f", 0.128, 0.4555, 0.3889], ["Si", "8f", 0.2267, 0.159, 0.7528]], "relaxed_in": "r²SCAN", "starting_structure": "a calculated one from the Materials Project"}, "ground_state": {"method": "r²SCAN", "program": "our DFT code", "energy_above_hull_meV_per_atom": 11, "magnetic_order": "none"}, "notes_on_the_results": {"notes": ["Charges from +1 to −1 were calculated, in a supercell of 96 atoms whose images lie 12.5 Å apart. There, at one mean-value k-point, away from Γ, VASP relaxed eleven defect structures with PBEsol, and then, with r²SCAN, the best at each charge that the defect held. A relaxation stops, often at its first step in the second functional, once it is predicted to gain under 4 meV more in the first or 8 meV in the second, and that gain is counted. One that runs out of steps may have up to 50 meV left. The size correction (after Kumagai and Oba) uses a static permittivity of 30 to 45 by axis, from our DFT code's perturbation theory with r²SCAN. That functional gives this crystal a direct gap of only 0.30 eV, so the permittivity is a rough one, from a coarse k-mesh that avoids the points of high symmetry. Of three sites it is on the one that is lowest at a charge of +1, by 0.53 and 0.62 eV in PBEsol. Its other charges were started only there, and on another site its levels may differ. Of the five sites that Si has, only three were calculated.", "Aligned by the mean electrostatic potential, HSE06's valence-band top lies 0.20 eV below r²SCAN's, and its conduction-band bottom level with r²SCAN's, whose gap is 0.14 eV with the supercell's settings. Unless it is said below, a deep level stays put while those edges move, so its depth changes by that edge's shift.", "The level (+1/0) is shallow: no deeper state of its electron was found by a search that began in PBEsol, and a hydrogen-like model with a calculated band mass of 0.64 free-electron masses binds it by under 0.01 eV.", "At a charge of +1, it has 4 Si at 2.50 Å, where Si had 4 Si at 2.39 Å.", "These energies put the crystal 11 meV per atom above its competing phases of other formulas, which is within the functional's error, so it is taken as level with them, which narrows the chemical potentials' range or fixes them.", "This method can miss carriers that trap themselves on low-spin Co in its oxides, so it may miss one on Rh here, and a shallow level may in truth be deep. At a charge of −1 the extra electrons spread widely from each of the search's usual starting structures that settled in PBEsol, whose conduction band lies too low. So three distorted starting structures were relaxed again at a k-point where that band lies 0.21 eV higher. None gave a settled structure with those electrons localised in the gap. A DX centre isn't ruled out."], "on_the_method": {"known_error": "Twenty donors' levels were 0.15 eV from measured ones on average, but the seven deeper than 0.1 eV were 0.4 off and the worst 1.4; formation energies were 0.5 eV off for Schottky and Frenkel pairs, nearly all in halides, and a like calculation of neutral oxygen vacancies was 0.8 eV off."}}, "run_times": {"this_property": ["Our DFT code, r²SCAN single point (24 atoms, 24 k-points): 6 s on 4 vCPUs (AMD EPYC 9R45).", "Our DFT code, HSE06 single point with band energies, 3 runs (24 atoms, 36 k-points): from 2.4 min (bands at 5 k-points) to 3.9 min (bands at 10 k-points) on 32 vCPUs, summing to 8.8 min.", "Our DFT code, r²SCAN single point with band energies (24 atoms, 48 k-points, bands at 4 k-points): 24 s on 4 vCPUs (Intel Xeon Platinum 8375C).", "Our DFT code, r²SCAN DFPT permittivity and Born charges with their ground state (24 atoms, 36 k-points): 35 min on 4 vCPUs (Intel Xeon).", "Our DFT code, r²SCAN DFPT Γ-point phonons with their ground state (24 atoms, 36 k-points): 3.8 min on one H100 GPU.", "pydefect, finite-size charge corrections, 10 runs: 2 to 3 s each on 4 vCPUs, summing to 26 s.", "Its runs, timed or not, include those on the perfect crystal, and any on an element, but not those behind its hull of competing phases."]}}